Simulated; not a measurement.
{"material": "amorphous Si₈₄B₁₆ oxide", "nominal_atomic_percent": {"B": 5.48, "O": 65.75, "Si": 28.77}, "how_its_cells_were_made": "The learned potential PET-MAD-S 1.6 cooled 6 melts of about 101 atoms (starting temperature 4500 K) at 120 K/ps, with its pressure corrected to DFT's, to 45% of their starting temperature, and then to 300 K in a few ps. VASP, in r²SCAN+rVV10 without spin, then relaxed each glass's atoms and volume at 0 K. Springs kept the hot anions from pairing. So fast a quench leaves more disorder than a real glass has, and the composition may really crystallise or unmix.", "cell": "Number 4 of 6. One cell's values scatter about the glass's.", "atoms_in_the_cell": {"B": 6, "O": 65, "Si": 28}, "structure": {"method": "A learned potential's quench, last relaxed in r²SCAN+rVV10 by our DFT code.", "cubic_cell_side_angstrom": 11.485, "positions_angstrom": {"B": [[5.35, 2.75, 8.3], [11.07, 2.08, 6.44], [10.99, 1.37, 2.26], [7.59, 1.64, 3.22], [5.27, 4.81, 4.76], [1.82, 10.36, 3.98]], "O": [[7.68, 9.45, 4.92], [4.37, 3.56, 7.84], [4.35, 5.47, 0.72], [9.61, 10.95, 5.76], [0.52, 8.17, 7.02], [9.91, 8.08, 5.01], [7.7, 6.93, 5.69], [5.91, 4.98, 3.58], [0.58, 7.38, 2.98], [10.59, 8.6, 10.71], [2.0, 2.45, 3.98], [7.63, 5.22, 1.73], [2.37, 9.58, 2.95], [5.33, 0.78, 0.2], [4.8, 5.9, 5.45], [8.41, 8.87, 7.34], [4.04, 10.14, 10.63], [5.82, 3.2, 1.5], [2.61, 8.73, 8.81], [7.59, 2.21, 11.35], [4.23, 7.59, 10.69], [5.01, 3.54, 5.22], [1.84, 8.69, 11.25], [1.09, 6.62, 9.07], [2.4, 11.39, 4.61], [8.99, 7.38, 1.0], [1.71, 1.43, 11.39], [6.25, 7.34, 1.04], [10.97, 1.77, 10.05], [0.51, 9.89, 4.15], [6.07, 11.29, 9.33], [8.01, 1.58, 8.83], [2.71, 4.45, 6.09], [3.24, 1.82, 6.16], [2.85, 6.91, 7.04], [0.08, 9.45, 1.49], [11.44, 4.34, 9.63], [7.04, 1.0, 2.15], [0.38, 10.81, 10.65], [8.2, 4.22, 9.62], [10.55, 0.78, 3.42], [0.68, 1.35, 6.04], [3.74, 1.01, 9.63], [3.56, 3.24, 10.96], [7.83, 7.5, 3.18], [7.33, 11.18, 7.0], [7.32, 6.34, 8.11], [2.52, 6.48, 4.42], [0.12, 6.19, 5.37], [9.95, 2.05, 5.68], [6.27, 5.87, 10.42], [1.97, 5.27, 11.16], [2.57, 3.8, 1.81], [5.76, 1.7, 7.52], [11.04, 2.78, 7.59], [1.78, 2.57, 9.03], [8.09, 0.9, 4.23], [0.74, 4.76, 3.35], [0.14, 2.57, 2.2], [11.09, 6.2, 11.33], [9.82, 6.71, 7.25], [8.83, 6.73, 10.04], [7.7, 3.02, 3.27], [10.83, 0.73, 1.06], [5.94, 3.02, 9.5]], "Si": [[4.81, 0.03, 10.34], [3.13, 4.46, 0.45], [6.39, 1.78, 0.89], [8.3, 7.98, 4.61], [5.26, 6.6, 11.46], [7.51, 2.77, 9.83], [1.38, 3.39, 2.83], [3.83, 3.3, 6.33], [9.6, 0.76, 4.75], [7.64, 5.75, 9.58], [0.98, 6.2, 4.0], [0.68, 5.61, 10.27], [8.28, 7.22, 7.18], [0.2, 0.84, 11.18], [0.18, 2.86, 9.06], [3.19, 8.79, 10.34], [6.83, 0.65, 8.17], [6.74, 4.1, 2.51], [7.65, 6.85, 1.73], [1.74, 7.62, 7.98], [9.87, 7.23, 11.15], [2.71, 2.07, 10.26], [3.21, 5.98, 5.79], [10.85, 7.36, 6.17], [0.83, 8.96, 2.82], [8.29, 10.12, 6.27], [0.36, 9.38, 11.38], [2.04, 1.37, 5.19]]}}, "density": {"method": "The volume that VASP's r²SCAN+rVV10 gave after the learned potential's quench.", "known_error": "It was 4% from the measured density (root mean square) in 45 oxide glasses and dense films.", "g_per_cm3": 2.07}, "thermal_conductivity": {"method": "Calculated by the harmonic theory of Allen and Feldman, in r²SCAN+rVV10 without spin, by our plane-wave PAW DFT code. That relaxed the cell's atoms again at its volume, to 0.003 eV/Å, and found its force constants by perturbation theory, at 500 eV and Γ. They were interpolated to 4×4×4 wavevectors, with the long-ranged forces of the Born charges. A mode's diffusivity sums its couplings to the others by the heat flux, and we gave that sum's delta function a Gaussian's standard deviation of 1.6 meV, which is four spacings of the lower half of the modes. The modes have Bose–Einstein statistics, and the structure is frozen at every temperature. Anharmonicity, the long free paths of sound waves, any electrons' heat and a film's interfaces are left out.", "known_error": "It usually reads low, and it failed its check on films. For about 55 bulk oxide glasses at room temperature, it gave a median 0.8 of the measured value, and 0.65 to 1.1 for eight in ten. About a quarter of those were measured as diffusivities, which we multiplied by our own heat capacities. For 19 oxide and nitride films the median was 0.8 too, but that range was 0.5 to 1.6, and it predicted the changes between one laboratory's films no better than assuming none. In–Zn and In–Ga–Zn oxides read 0.45 to 0.75, and no oxide of Hf or Zr could be checked. Other temperatures are nearly unchecked, and the cold values can be much lower still, as Si₃N₄'s was at 100 K.", "at_300_k_w_per_m_k": 0.787, "along_x_y_and_z_at_300_k_w_per_m_k": [0.655, 0.865, 0.842], "by_temperature_w_per_m_k": {"100 K": 0.392, "150 K": 0.541, "200 K": 0.648, "250 K": 0.727, "300 K": 0.787, "400 K": 0.871, "500 K": 0.925, "600 K": 0.96}}, "dielectric_response": {"method": "Perturbation theory in r²SCAN+rVV10 by our DFT code, on a shifted 2×2×2 mesh, with the ions' part from the harmonic modes at Γ. One soft mode can dominate that part in a cell.", "known_error": "These weren't themselves checked against measurements. In 356 oxide cells both constants were a median 2% above those of a method in VASP, whose static constant erred by about 25% against measured oxides. That one was 1.6 to 1.8 times too high for five of nine films with much La or Zr, and only 0.4 to 0.6 of the four highest measured constants, those of Nb₂O₅, SrTa₂O₆, LaLuO₃ and a bismuth borate.", "electronic_dielectric_constant": 2.08, "static_dielectric_constant": 3.51, "mean_born_charges_e": {"B": 2.08, "O": -1.56, "Si": 3.18}}, "run_times": ["r²SCAN+rVV10 relaxation, perturbation theory with a field and Allen–Feldman sums in our DFT code (99 atoms): 334 s on 16 vCPUs (AMD EPYC)."]}